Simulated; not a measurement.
{"formula": "NbSbO4", "space_group": "Cm", "property": "band gap", "method": {"name": "HSE06, without phonons or spin–orbit coupling, but for the values that name the coupling", "program": "dft", "known_error": "In our tests on 25 oxides of early transition metals to which it gave 2 to 4 eV, HSE06 missed the measured gap, mostly an edge of absorption, by 0.4 eV on average, and was usually too wide."}, "notes": ["The change that spin–orbit coupling makes to the gap is from HSE06 made self-consistent with it.", "Coordinates of k are in the reciprocal axes of the conventional cell."], "structure": {"cell": {"a": 11.539, "b": 3.87, "c": 4.136, "beta": 93.16}, "sites": [["Nb", "2a", 0, 0, 0], ["Sb", "2a", 0.2919, 0, 0.6607], ["O", "2a", -0.0001, 0, 0.4308], ["O", "2a", 0.1609, 0, 0.9525], ["O", "2a", 0.4581, 0, 0.9196], ["O", "2a", 0.8236, 0, 0.8555]], "relaxed_in": "r²SCAN", "starting_structure": "a calculated one from the Alexandria database"}, "values": {"band_gap_eV": 3.57, "gap_type": "indirect", "valence_top_at": "zone-boundary point k = (1, 0, −0.5)", "conduction_bottom_at": "Γ", "least_direct_gap_eV": 4.31, "least_direct_gap_at": "zone-boundary point k = (1, 0, 0)", "band_gap_with_spin_orbit_eV": 3.57, "least_direct_gap_with_spin_orbit_eV": 4.31}, "measured": ["Measured on SbNbO4 (Pna21): band gap 3.1 eV (powder).", "Measured on NbSbO4 (Pna21): band gap 3.1 eV (powder, diffuse reflectance).", "Measured on SbNbO4 (Pna21): band gap 3.12 eV (powder)."], "ground_state": {"method": "r²SCAN", "program": "dft", "energy_above_hull_meV_per_atom": 66, "band_gap_eV": 2.74, "band_gap_with_spin_orbit_eV": 2.74, "magnetic_order": "none"}, "notes_on_the_results": {"notes": ["The remaining notes are on the crystal's structure and ground state.", "The crystal lies 66 meV per atom above another structure of this formula, a measured one (COD 1530606) in space group Pna2_1."]}, "run_times": {"this_property": ["HSE06 single point with band energies, 2 runs (6 atoms): 5 s (36 k-points, bands at 1 k-point) and 13 s (100 k-points, bands at 5 k-points) on 16 vCPUs (AMD EPYC).", "HSE06+SOC single point with band energies (6 atoms, 36 k-points, bands at 1 k-point): 25 s on 16 vCPUs (AMD EPYC).", "Together these used 11 vCPU-minutes."]}}